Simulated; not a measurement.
{"material": "amorphous SiO₂/largely crystalline HfO₂ with an oxide layer of 50% Al and 50% Sc", "family": "dipole layers between amorphous silica and largely crystalline hafnia", "design": {"dopant": "Sc", "codopant": "Al", "share": 50}, "added_cations_1e14_per_cm2": {"Al": 3.63, "Sc": 3.63}, "method": "Learned potentials made this structure. NEP89 quenched the two films, and PET-MAD relaxed them, and then, with every mass set to 25 u, melted the middle of the stack at 5000 K, held it at 3200 K for 4.5 ps, cooled it to 1400 K in 9 ps and then to 100 K, and relaxed it. r²SCAN at 500 eV (PAW, Γ point, dipole correction) then relaxed it for up to 12 steps, towards 0.12 eV/Å. Atoms tagged 0 stayed where the potentials put them, and those tagged 2 moved as one body. The undoped stacks' and crystalline oxides' values were calculated beforehand in the DFT code, with the same PAW files. A threshold shift is the vacuum step of a blank, which is the same stack with a layer of HfO₂, less this stack's.", "check_against_measurements": "This method missed its check: for six elements, differences between mean shifts were 0.32 V off, where 0.25 was allowed and predicting no change gives 0.44. That supports a large change's direction, and not its size. The other quantities are unchecked. Measured with Al alone, in other stacks: +40 mV for each 10¹⁴/cm² (Suarez-Segovia et al., IEEE Electron Device Letters), and +0.12 V for 0.56 nm of its oxide (Zheng et al., IEEE Transactions on Electron Devices, 2022). Measured with Sc alone, in other stacks: −0.05 V for a whole film of its oxide, with fixed charge taken out (Adachi et al., ECS Transactions 11(4), 157, 2007).", "limits": "There is no silicon channel, gate metal or fixed charge, and the layer was put at the interface by hand. The potentials have no explicit long-range electrostatics. PET-MAD's energies favour large dipoles more than r²SCAN's do, so it probably exaggerates differences between layers. The slab's free faces can set its gap. The melt's height is fixed by an assumed volume for each oxide, which the added thickness mostly repeats.", "note": "This is one small glass. Its step scatters from glass to glass by 0.6 to 1.2 V, depending on the layer, so only the mean of many is a prediction. A state's shares are as the DFT code divides it among the atoms, and another division would give other shares.", "zero_of_the_shifts": "The blank only adds HfO₂ to HfO₂, which should shift nothing, yet its vacuum step lies 0.26 ± 0.05 V from that of the stack with no layer, for an unknown cause. So the zero of these shifts is unsure by about that much, and those from the blank were mostly more negative than the measured ones. This layer's mean shift is negative from the blank and positive from the stack with no layer, so the calculation doesn't show which way it moves a threshold.", "threshold_shift_of_all_cells_V": {"mean": -0.108, "standard_error": 0.071, "cells": 127, "mean_from_the_stack_with_no_layer": 0.156}, "r2SCAN": {"vacuum_step_hafnia_less_silica_eV": -1.736, "slab_gap_eV": 3.781, "highest_filled_state_shares": {"O": 0.94, "Si": 0.03, "Hf": 0.0, "Sc": 0.03, "Al": 0.0}, "lowest_empty_state_shares": {"O": 0.47, "Si": 0.0, "Hf": 0.52, "Sc": 0.01, "Al": 0.0}, "threshold_shift_V": 0.72, "largest_force_left_eV_per_angstrom": 0.081, "dopants": {"Al": {"effective_coordination_number": 4.79, "oxygen_bond_angstrom": 1.834, "share_of_its_oxygens_on_Si": 0.35, "share_of_its_oxygens_on_Hf": 0.65}, "Sc": {"effective_coordination_number": 4.89, "oxygen_bond_angstrom": 2.051, "share_of_its_oxygens_on_Si": 0.59, "share_of_its_oxygens_on_Hf": 0.41}}, "Si_O_Si_bridges": 44, "oxygens_on_one_Si": 10, "O_O_bonds": 0}, "structure_from_the_learned_potentials": {"cell_angstrom": [10.5, 10.5, 29.0], "elements": "O Si O O O Si Si Si Si O O Si O O O O Si O O O O O O Si O Si O O O O O Si O O O O Si O O Si O O Si O Si Si O O O Si Si Si Si O Si Si O Si O O O Si Si O O O O O O O O O O Hf O O O Hf Hf Hf O O O Hf O O O O Hf Hf Hf Hf O Hf Hf O O O O O Hf Hf O O O Hf Hf Hf O O O O O O O Hf O O O O O O O Hf O O Hf Hf Hf O O Hf O O O O Hf O O O O O O Hf Sc O O O Al O Al O O O Sc O O Sc Sc Al O O Al O", "tags": "10011101111111000001100011010111011110101011100001010001110100000111000122221112212121111111212211222121222122221112111221121212211122112211221211111111111111111111", "positions_angstrom": [[5.252, 8.79, 12.643], [4.524, 10.298, 6.044], [1.972, 4.996, 6.59], [3.341, 0.321, 9.738], [5.601, 5.213, 13.123], [3.675, 1.475, 10.802], [3.104, 3.962, 7.16], [1.686, 7.99, 11.981], [6.083, 8.679, 11.26], [0.626, 8.139, 10.773], [1.108, 8.404, 13.507], [1.975, 1.846, 12.981], [4.334, 0.683, 12.092], [9.694, 3.806, 11.156], [4.598, 0.019, 7.682], [3.506, 0.895, 5.38], [0.924, 6.164, 7.055], [7.426, 4.479, 6.437], [9.435, 8.549, 8.754], [2.236, 6.564, 12.39], [9.068, 9.458, 12.682], [1.912, 10.171, 6.985], [0.801, 6.593, 8.624], [9.848, 1.529, 6.388], [2.094, 8.472, 15.878], [1.576, 9.707, 14.514], [3.828, 8.836, 5.82], [1.526, 0.336, 13.235], [4.62, 3.964, 6.493], [3.128, 2.31, 14.025], [8.99, 3.784, 13.764], [10.288, 7.424, 9.597], [3.237, 8.404, 8.338], [7.035, 9.978, 11.281], [8.185, 4.571, 16.186], [4.83, 5.323, 10.648], [3.937, 9.701, 12.665], [7.57, 10.186, 7.637], [0.529, 2.672, 13.182], [2.565, 8.672, 6.864], [8.731, 1.519, 12.242], [9.697, 3.078, 6.794], [9.546, 2.886, 12.46], [6.622, 7.162, 11.336], [6.081, 5.636, 11.66], [2.15, 1.126, 6.263], [9.974, 0.565, 7.701], [9.91, 5.659, 6.671], [6.497, 2.114, 7.024], [4.672, 4.2, 9.526], [7.138, 0.727, 6.453], [8.532, 0.0, 11.584], [8.919, 4.444, 7.143], [8.658, 4.427, 8.761], [4.135, 9.626, 8.966], [8.736, 4.853, 10.315], [5.234, 8.913, 9.892], [8.091, 3.389, 15.078], [6.092, 4.233, 8.639], [2.858, 9.058, 11.65], [2.488, 2.455, 7.159], [8.942, 10.105, 8.519], [6.124, 3.7, 7.096], [1.508, 7.546, 6.381], [8.492, 1.073, 5.608], [7.352, 4.742, 11.137], [9.06, 0.188, 10.05], [9.306, 6.364, 10.331], [3.309, 4.565, 8.625], [6.03, 0.002, 5.508], [0.724, 1.404, 5.531], [4.543, 2.684, 10.155], [3.473, 2.919, 21.802], [5.223, 4.036, 22.083], [10.476, 5.446, 21.601], [5.216, 5.407, 23.552], [10.279, 1.931, 18.075], [7.115, 8.525, 16.681], [6.799, 5.856, 19.417], [6.976, 1.453, 23.192], [6.974, 0.196, 21.61], [8.655, 9.67, 19.968], [1.722, 0.156, 23.564], [6.617, 1.142, 15.949], [6.971, 8.17, 21.793], [5.238, 5.538, 17.853], [1.7, 9.447, 19.895], [0.166, 7.196, 18.016], [1.582, 8.547, 17.995], [3.464, 0.435, 19.441], [1.502, 3.069, 18.223], [4.815, 3.29, 18.13], [3.462, 5.447, 21.601], [6.836, 0.381, 19.575], [8.727, 4.034, 22.086], [8.72, 5.409, 23.553], [1.625, 1.647, 19.717], [5.164, 1.685, 19.414], [8.729, 0.157, 23.562], [5.224, 0.157, 23.566], [5.221, 9.287, 22.093], [3.844, 5.994, 19.626], [3.47, 0.195, 21.609], [6.69, 2.723, 14.679], [10.476, 2.92, 21.803], [3.467, 6.698, 23.186], [1.724, 4.037, 22.089], [10.236, 0.432, 19.542], [10.475, 0.197, 21.605], [10.47, 8.171, 21.796], [5.227, 2.6, 23.612], [1.716, 7.85, 23.616], [8.444, 1.698, 19.543], [5.396, 7.066, 20.049], [3.338, 9.757, 17.835], [3.475, 1.45, 23.192], [4.309, 3.391, 16.125], [8.641, 7.778, 15.523], [10.366, 4.397, 17.654], [1.726, 2.599, 23.62], [5.221, 7.847, 23.614], [0.286, 5.973, 15.291], [3.41, 9.499, 14.195], [6.968, 6.7, 23.182], [3.089, 7.044, 18.094], [6.966, 5.446, 21.597], [8.649, 3.166, 18.071], [8.722, 9.288, 22.089], [10.476, 1.448, 23.193], [8.865, 2.126, 15.884], [2.896, 4.293, 18.953], [9.541, 6.21, 16.819], [6.978, 2.92, 21.799], [8.717, 7.849, 23.613], [7.508, 9.993, 15.128], [8.282, 4.47, 19.517], [1.719, 9.288, 22.09], [3.469, 8.17, 21.802], [4.721, 0.649, 15.864], [0.167, 10.018, 17.77], [1.72, 5.408, 23.563], [8.725, 2.6, 23.619], [7.691, 6.993, 17.906], [10.469, 6.701, 23.186], [2.064, 6.667, 14.41], [7.016, 10.281, 17.616], [5.179, 9.742, 20.004], [2.132, 0.377, 15.726], [3.218, 1.911, 15.83], [5.138, 8.278, 16.388], [4.335, 6.722, 16.821], [3.84, 6.126, 15.305], [5.313, 4.378, 19.936], [2.337, 2.149, 11.433], [0.626, 4.056, 14.87], [3.238, 1.929, 17.786], [6.698, 2.585, 17.501], [4.207, 4.378, 14.321], [0.178, 0.933, 16.315], [8.974, 9.188, 14.392], [10.43, 9.942, 15.029], [1.446, 2.717, 16.178], [3.718, 9.61, 16.07], [2.209, 4.658, 14.113]]}, "structure_after_r2SCAN": {"cell_angstrom": [10.5, 10.5, 29.0], "elements": "O Si O O O Si Si Si Si O O Si O O O O Si O O O O O O Si O Si O O O O O Si O O O O Si O O Si O O Si O Si Si O O O Si Si Si Si O Si Si O Si O O O Si Si O O O O O O O O O O Hf O O O Hf Hf Hf O O O Hf O O O O Hf Hf Hf Hf O Hf Hf O O O O O Hf Hf O O O Hf Hf Hf O O O O O O O Hf O O O O O O O Hf O O Hf Hf Hf O O Hf O O O O Hf O O O O O O Hf Sc O O O Al O Al O O O Sc O O Sc Sc Al O O Al O", "tags": "10011101111111000001100011010111011110101011100001010001110100000111000122221112212121111111212211222121222122221112111221121212211122112211221211111111111111111111", "positions_angstrom": [[5.165, 8.948, 12.67], [4.524, 10.298, 6.044], [1.972, 4.996, 6.59], [3.393, 0.379, 9.728], [5.515, 5.377, 13.078], [3.637, 1.572, 10.776], [3.104, 3.962, 7.16], [1.624, 8.188, 11.944], [6.011, 8.794, 11.295], [0.611, 8.25, 10.706], [0.966, 8.65, 13.416], [1.838, 2.059, 12.868], [4.267, 0.853, 12.119], [9.632, 3.872, 11.094], [4.598, 0.019, 7.682], [3.506, 0.895, 5.38], [0.924, 6.164, 7.055], [7.426, 4.479, 6.437], [9.435, 8.549, 8.754], [2.181, 6.782, 12.401], [8.876, 9.556, 12.623], [1.912, 10.171, 6.985], [0.801, 6.593, 8.624], [9.848, 1.529, 6.388], [1.8, 8.816, 15.797], [1.357, 9.984, 14.421], [3.828, 8.836, 5.82], [1.388, 0.551, 13.11], [4.62, 3.964, 6.493], [2.94, 2.597, 13.922], [8.798, 3.956, 13.641], [10.298, 7.448, 9.58], [3.237, 8.404, 8.338], [6.876, 10.159, 11.228], [7.956, 4.889, 16.022], [4.833, 5.458, 10.573], [3.855, 9.876, 12.675], [7.57, 10.186, 7.637], [0.383, 2.853, 13.115], [2.565, 8.672, 6.864], [8.588, 1.634, 12.197], [9.697, 3.078, 6.794], [9.4, 3.0, 12.403], [6.609, 7.306, 11.411], [6.044, 5.776, 11.63], [2.15, 1.126, 6.263], [9.974, 0.565, 7.701], [9.91, 5.659, 6.671], [6.497, 2.114, 7.024], [4.679, 4.262, 9.52], [7.138, 0.727, 6.453], [8.392, 0.12, 11.53], [8.919, 4.444, 7.143], [8.658, 4.427, 8.761], [4.135, 9.626, 8.966], [8.689, 4.932, 10.282], [5.193, 8.886, 9.901], [7.834, 3.683, 14.945], [6.092, 4.233, 8.639], [2.803, 9.243, 11.634], [2.488, 2.455, 7.159], [8.942, 10.105, 8.519], [6.124, 3.7, 7.096], [1.508, 7.546, 6.381], [8.492, 1.073, 5.608], [7.312, 4.871, 11.118], [8.998, 0.223, 10.031], [9.302, 6.418, 10.327], [3.309, 4.565, 8.625], [6.03, 0.002, 5.508], [0.724, 1.404, 5.531], [4.552, 2.778, 10.205], [3.082, 3.414, 21.684], [4.833, 4.53, 21.965], [10.086, 5.94, 21.483], [4.826, 5.901, 23.434], [9.952, 2.271, 17.933], [6.851, 8.878, 16.594], [6.459, 6.279, 19.315], [6.585, 1.947, 23.074], [6.583, 0.69, 21.492], [8.288, 10.097, 19.859], [1.332, 0.651, 23.446], [6.35, 1.473, 15.847], [6.58, 8.664, 21.675], [4.959, 5.903, 17.732], [1.313, 9.878, 19.775], [-0.108, 7.53, 17.939], [1.261, 8.921, 17.884], [3.12, 0.854, 19.324], [1.173, 3.44, 18.106], [4.492, 3.684, 18.016], [3.071, 5.941, 21.483], [6.485, 0.833, 19.451], [8.336, 4.529, 21.968], [8.329, 5.904, 23.435], [1.275, 2.06, 19.611], [4.809, 2.122, 19.327], [8.338, 0.651, 23.444], [4.833, 0.652, 23.448], [4.83, 9.782, 21.975], [3.501, 6.39, 19.492], [3.08, 0.69, 21.491], [6.416, 3.042, 14.565], [10.085, 3.414, 21.685], [3.076, 7.192, 23.068], [1.333, 4.531, 21.971], [9.904, 0.805, 19.404], [10.084, 0.692, 21.487], [10.079, 8.666, 21.678], [4.836, 3.094, 23.494], [1.325, 8.344, 23.498], [8.127, 2.108, 19.461], [5.034, 7.499, 19.881], [3.016, 10.13, 17.755], [3.084, 1.945, 23.074], [4.02, 3.738, 16.026], [8.398, 8.096, 15.469], [10.044, 4.752, 17.635], [1.336, 3.094, 23.502], [4.831, 8.342, 23.496], [0.028, 6.263, 15.226], [3.251, 9.754, 14.176], [6.578, 7.194, 23.064], [2.787, 7.413, 17.926], [6.576, 5.94, 21.479], [8.332, 3.534, 17.994], [8.331, 9.782, 21.971], [10.085, 1.943, 23.075], [8.556, 2.416, 15.779], [2.579, 4.685, 18.779], [9.269, 6.543, 16.729], [6.587, 3.415, 21.681], [8.326, 8.344, 23.495], [7.271, 10.318, 15.036], [7.904, 4.85, 19.427], [1.329, 9.782, 21.972], [3.078, 8.665, 21.684], [4.45, 1.01, 15.818], [-0.171, 10.359, 17.625], [1.33, 5.902, 23.445], [8.334, 3.095, 23.501], [7.414, 7.35, 17.806], [10.079, 7.196, 23.068], [1.839, 6.949, 14.391], [6.74, 10.636, 17.524], [4.824, 10.191, 19.89], [1.873, 0.714, 15.608], [2.942, 2.251, 15.733], [4.872, 8.652, 16.345], [4.079, 7.086, 16.708], [3.654, 6.474, 15.184], [4.945, 4.818, 19.837], [2.26, 2.268, 11.32], [0.36, 4.358, 14.731], [2.916, 2.298, 17.678], [6.392, 2.924, 17.409], [3.994, 4.694, 14.222], [-0.11, 1.271, 16.172], [8.732, 9.46, 14.336], [10.201, 10.256, 14.884], [1.148, 3.052, 16.062], [3.463, 9.968, 16.015], [1.981, 4.944, 14.086]]}, "run_times": ["melt and quench of 2 cells with the learned potential PET-MAD, 64 runs (164 atoms): 2,060 to 5,225 s each on 4 vCPUs (AMD EPYC, Intel Xeon).", "r²SCAN relaxation, 128 runs (164 atoms): 98 to 963 s each on 16 vCPUs (AMD EPYC, Intel Xeon).", "HSE06 single point, 4 runs (164 atoms): 377 to 1,376 s each on 16 vCPUs (AMD EPYC, Intel Xeon)."]}